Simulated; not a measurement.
{"formula": "Na3Mn2US6", "space_group": "C2/m", "property": "relaxed structure and formation energy", "method": {"name": "r²SCAN", "program": "dft", "known_error": "On compounds of Pa to Cm in our tests, with or without rVV10, it missed over 50 measured formation enthalpies by 0.07 to 0.08 eV per atom and 147 volumes by 2.2% on average. Its competing phases and elements may have used any of our builds. Put on one zero, their energies agreed within 0.13 meV per atom in nine of ten, but about one magnetic run in fifty ended in another state."}, "notes": ["A learned potential took the relaxation's first steps, and DFT finished it. No distortion of lower symmetry was looked for, except any that an order of spins or orbitals brings, so the crystal may be unstable against one.", "The values with spin–orbit coupling rest on a further run, with no atom moved and the spins started along c. All the others leave it out. With Pa to Cm we haven't tested the coupling's effect on the formation energy against measurement, and it can differ much between functionals and between programs.", "The hull is built from a list of measured and predicted phases of these elements, in the same method. Most of those were relaxed by a learned potential and then loosely by DFT, which in a few left the potential's cell as it was.", "In our tests the cohesive energies of 22 transition metals missed by 0.4 eV per atom on average, and a compound carries its elements' errors in proportion.", "In our tests the cohesive energies of Th to Cm missed by up to 1 eV per atom.", "A label such as Na1 counts that element's sites, in the structure's order.", "Our list of phases has no other structure of this formula, so none was compared.", "A partly filled 5f shell has several states in r²SCAN, and a calculation can end in one that is up to 0.1 eV per atom above the lowest, with another gap and another ranking of the magnetic orders.", "The moments on uranium are the spins alone, without the orbital moment, which opposes the spin and is usually as large or larger. The real moments on uranium, and their order, may be quite different, or they may vanish.", "Uranium has no stable isotope, so this crystal is radioactive.", "With spin–orbit coupling a gap in r²SCAN is usually too narrow, so it needn't be nearer the real one than the gap without.", "r²SCAN can choose the wrong magnetic order, or give one to a crystal that really has none."], "caution": "Some of these results are doubtful; see the notes after them.", "values": {"formation_energy_eV_per_atom": -1.444, "energy_above_hull_meV_per_atom": 0, "cohesive_energy_eV_per_atom": 4.18, "band_gap_eV": 1.23, "gap_is_direct": false, "least_direct_gap_eV": 1.29, "density_g_per_cm3": 4.12, "volume_Å3_per_atom": 20.45, "magnetic_order": "ferrimagnetic", "kind_of_order_is_decided_in_this_method": false, "net_moment_μB_per_formula_unit": 1.0, "formation_energy_with_spin_orbit_eV_per_atom": -1.452, "band_gap_with_spin_orbit_eV": 1.11, "dimensions_of_bonding": 3, "is_polar": false, "nearest_neighbours_Å": {"Mn–S": 2.62, "U–S": 2.63, "Na–S": 2.85}, "neighbours": {"Na1": "6 S (2 at 2.86 and 4 at 2.87 Å) [NaS₆ octahedron, angles 82 to 98°]", "Na2": "6 S (2 at 2.85, 2 at 2.87 and 2 at 2.88 Å) [NaS₆ octahedron, angles 82 to 98°]", "Mn": "6 S at 2.62 Å [MnS₆ octahedron]", "U": "6 S at 2.63 Å [US₆ octahedron]", "S1": "2 Mn at 2.62 Å, 1 U at 2.63 Å and 3 Na (1 at 2.86 and 2 at 2.88 Å)", "S2": "2 Mn at 2.62 Å, 1 U at 2.63 Å and 3 Na (1 at 2.85 and 2 at 2.87 Å)"}, "shortest_distances_of_other_pairs_Å": {"Na–Na": 3.77, "Mn–Mn": 3.78, "Mn–U": 3.78, "Na–Mn": 3.96, "Na–U": 3.96}, "lowest_mixture_of_other_formulas": [{"formula": "Na3US4", "space_group": "P2/c", "share_of_atoms": 0.667, "formation_energy_eV_per_atom": -1.597, "structure_is_from": "Alexandria"}, {"formula": "MnS", "space_group": "F-43m", "share_of_atoms": 0.333, "formation_energy_eV_per_atom": -1.12, "structure_is_from": "the Materials Project"}], "energy_above_that_mixture_meV_per_atom": -6}, "structure": {"cell": {"a": 6.548, "b": 11.342, "c": 6.959, "beta": 108.25}, "sites": [["Na", "2a", 0, 0, 0], ["Na", "4g", 0, 0.3325, 0], ["Mn", "4h", 0, 0.1666, 0.5], ["U", "2d", 0, 0.5, 0.5], ["S", "4i", 0.2381, 0, 0.7194], ["S", "8j", 0.2407, 0.3324, 0.7198]], "relaxed_in": "r²SCAN", "before_relaxation": {"source": "a calculated one from the Alexandria database", "space_group": "C2/m", "cell": {"a": 6.541, "b": 11.325, "c": 7.018, "beta": 108.09}, "sites": [["Na", "2a", 0, 0, 0], ["Na", "4g", 0, 0.3333, 0], ["Mn", "4h", 0, 0.1669, 0.5], ["U", "2d", 0, 0.5, 0.5], ["S", "4i", 0.2361, 0, 0.7167], ["S", "8j", 0.2403, 0.3319, 0.7177]]}}, "notes_on_the_results": {"notes": ["Through its 6 S, each Na shares edges with 6 Na, 4 Mn and 2 U, and corners with 4 Mn and 2 U. Through its 6 S, Mn shares edges with 6 Na, 3 Mn and 3 U, and corners with 6 Na. Through its 6 S, U shares edges with 6 Na and 6 Mn, and corners with 6 Na.", "The formation energy is relative to bcc Na, antiferromagnetic δ-Mn (lower in r²SCAN than its usual form), α-U and orthorhombic S₈.", "The MnS in the mixture lies 45 meV per atom below its usual form, which is in space group Fm-3m (COD 9008675).", "The relaxed crystal is itself among the listed phases, one from Alexandria.", "The magnetic order is undecided, since the lowest states are too close to rank with confidence.", "The gap depends on the order: in r²SCAN and on the same k-points, another state, with opposed spins and no net moment, has a gap that is 0.05 eV wider.", "The band gap runs from the top of the valence bands at the zone-boundary point k = (0, 1, 0) in the minority spin to the bottom of the conduction bands at the zone-boundary point k = (0, 0, 0.5) in the other. The least direct gap within one spin lies at a point near k = (0.26, 1, −0.15). r²SCAN puts the filled 5f levels of uranium too high and the empty ones too low, so the real gap may be much wider than r²SCAN's. Here k is in the reciprocal axes of the conventional cell."]}, "run_times": {"relaxation_and_ground_state": ["The learned potential PET-OMat, first guess at the structure, which DFT may not use (12 atoms): 8 s on 4 vCPUs (AMD EPYC).", "r²SCAN single point (12 atoms, 36 k-points, spin-polarised): 19 s on 4 vCPUs (Intel Xeon).", "r²SCAN single point, 27 runs (spin-polarised): from 9 s (12 atoms, 100 k-points, light settings) to 69 s (24 atoms, 96 k-points) on 16 vCPUs, summing to 11 min.", "r²SCAN relaxation, 3 runs (spin-polarised): from 69 s (12 atoms, 36 k-points, 4 steps) to 2.9 min (24 atoms, 24 k-points, 4 steps) on 16 vCPUs (Intel Xeon), summing to 5.3 min.", "r²SCAN single point with band energies, 3 runs (12 atoms, 192 k-points, spin-polarised): from 16 s (bands at 20 k-points) to 57 s (bands at 76 k-points) on 16 vCPUs, summing to 2.0 min.", "r²SCAN single point with band energies (12 atoms, 3×3×3 k-mesh, bands at 16 k-points, spin-polarised): 35 s on 4 vCPUs (Intel Xeon).", "r²SCAN+SOC single point with band energies, 2 runs (12 atoms, 3×3×3 k-mesh): 33 s (bands at 16 k-points) and 61 s (with a search for the band edges over many further k-points) on 16 vCPUs (Intel Xeon).", "Together these used 5.3 vCPU-hours."]}}